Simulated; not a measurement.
{"formula": "SiSe2", "space_group": "P2_1/c", "property": "one free layer's structure and bands, and the energy to peel it off the crystal", "method": {"name": "r²SCAN+rVV10, with HSE06 for the gap that is marked so", "program": "dft", "known_error": "In our tests its exfoliation energies lay within the wide scatter of measurements for three crystals and 35% under the one measurement for a fourth, the gaps of 11 monolayers were on average a fifth narrower than tunnelling spectra give on a substrate (which itself narrows them), and the ionisation energies of three dichalcogenides were within 0.15 eV of the usual values on a substrate, so that with the narrow gaps their affinities came out 0.4 to 0.6 eV too large, while wide-gap BN's ionisation energy was 1.5 eV too small. Those tests were all without HSE06."}, "notes": ["X lies along the layer's a, and Y along its b.", "The layer's values leave out spin–orbit coupling.", "The shortest contact between the crystal's layers is Se–Se.", "The layer was relaxed with about 14 Å of vacuum between its images, keeping its symmetry, and wasn't tested for distortions or unstable vibrations. Its cell is converged to about 0.3% by its stress, with any steps made between relaxations in fixed cells.", "The space group and the ground state are the bulk crystal's, as are the sizes of the errors in the later notes, though their warnings about the method hold for the layer too.", "The remaining notes are on the crystal's structure and ground state.", "The gap in r²SCAN+rVV10 is typically 20 to 30% too narrow, by our tests."], "caution": "Some of these results are doubtful; see the notes after them.", "structure": {"free_layer": {"layer_group_in_its_standard_setting": "p2_1/b11", "cell": {"a": 6.201, "b": 16.983, "gamma": 90.0}, "columns": ["element", "x", "y", "height_Å"], "atoms": [["Si", 0.2988, 0.1945, -2.239], ["Si", 0.7988, 0.3055, -2.239], ["Si", 0.1041, 0.064, -0.758], ["Si", 0.6041, 0.436, -0.758], ["Si", 0.3959, 0.564, 0.758], ["Si", 0.8959, 0.936, 0.758], ["Si", 0.2012, 0.6945, 2.239], ["Si", 0.7012, 0.8055, 2.239], ["Se", 0.1446, 0.3066, -3.045], ["Se", 0.6445, 0.1934, -3.045], ["Se", 0.1699, 0.0767, -2.992], ["Se", 0.6699, 0.4233, -2.992], ["Se", 0.251, 0.4536, -0.182], ["Se", 0.751, 0.0464, -0.182], ["Se", 0.2423, 0.1806, -0.001], ["Se", 0.7423, 0.3194, -0.001], ["Se", 0.2577, 0.6806, 0.001], ["Se", 0.7577, 0.8194, 0.001], ["Se", 0.249, 0.9536, 0.182], ["Se", 0.749, 0.5464, 0.182], ["Se", 0.3301, 0.5767, 2.992], ["Se", 0.8301, 0.9233, 2.992], ["Se", 0.3554, 0.8066, 3.045], ["Se", 0.8555, 0.6934, 3.045]], "relaxed_in": "r²SCAN+rVV10"}, "bulk_crystal": {"cell": {"a": 6.303, "b": 16.983, "c": 6.173, "beta": 100.23}, "sites": [["Si", "4e", 0.1231, 0.0644, 0.1221], ["Si", "4e", 0.3649, 0.1951, 0.3578], ["Se", "4e", 0.0084, 0.0488, 0.7525], ["Se", "4e", -0.0024, 0.681, 0.2583], ["Se", "4e", 0.4929, 0.1918, 0.7288], ["Se", "4e", 0.4856, 0.0778, 0.2434]], "relaxed_in": "r²SCAN+rVV10", "starting_structure": "a calculated one from the Materials Cloud three-dimensional crystals database, as copied in the data set Massive Atomic Diversity"}}, "values": {"exfoliation_energy_meV_per_Å2": 15.8, "exfoliation_energy_meV_per_atom": 69, "layer_band_gap_eV": 2.98, "layer_gap_is_direct": true, "layer_valence_top_at": "a point 0.9 of the way from Γ to X", "layer_conduction_bottom_at": "a point 0.9 of the way from Γ to X", "layer_band_gap_hse06_eV": 3.59, "layer_ionisation_energy_eV": 6.11, "layer_electron_affinity_eV": 3.13, "layer_magnetic_order": "none", "layer_thickness_between_outermost_nuclei_Å": 6.09, "layer_strain_when_freed_percent": {"least": 0.0, "greatest": 0.4}, "layer_spacing_in_the_crystal_Å": 6.2, "shortest_contact_between_layers_Å": 3.7}, "ground_state": {"method": "r²SCAN+rVV10", "program": "dft", "energy_above_hull_meV_per_atom": 0, "magnetic_order": "none"}, "notes_on_the_results": {"notes": ["Where the edges lie is less sure than the gap, since other valleys may come close.", "In HSE06, by the DFT code, at the same positions and without spin–orbit coupling, the layer's gap is 3.59 eV, direct or nearly so. The crystal's gap in HSE06 is 3.25 eV."]}, "run_times": {"this_property": ["r²SCAN+rVV10 single point, 5 runs (24 atoms): from 17 s (40 k-points) to 39 s (8 k-points, cell with vacuum) on 16 vCPUs (AMD EPYC), summing to 2.2 min.", "r²SCAN+rVV10 relaxation in a fixed cell, 8 runs (24 atoms, 8 k-points, cell with vacuum): from 60 s (3 steps) to 2.9 min (5 steps) on 16 vCPUs (AMD EPYC), summing to 14 min.", "r²SCAN+rVV10 single point with band energies, 3 runs (24 atoms, 8 k-points, cell with vacuum): from 80 s (bands at 30 k-points) to 1.8 min (bands at 56 k-points) on 16 vCPUs (AMD EPYC), summing to 4.8 min.", "HSE06 single point with band energies, 2 runs (24 atoms, bands at 2 k-points): 3.6 min (16 k-points) and 12 min (3 k-points, cell with vacuum) on 32 vCPUs (AMD EPYC).", "Together these used 14 vCPU-hours."]}}